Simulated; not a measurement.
{"formula": "La1.5Dy0.5O3", "space_group": "Ia-3", "property": "random alloy", "of": {"alloy": "(La1-xDyx)2O3", "x": 0.25}, "method": {"name": "r²SCAN on a special quasirandom cell of 120 atoms, at 0 K and without the entropy of mixing; the gap is HSE06's without spin–orbit coupling, self-consistent on one k-point, plus what a dense mesh adds in the end members, and with degenerate band edges averaged", "program": "Our DFT code, and icet 4.0 for the arrangement", "known_error": "In our tests on crystals other than halides to which it gave 4 to 6 eV, HSE06 missed 14 measured band gaps by 0.4 eV on average, nearly always too narrow, and 28 edges of absorption by as much, either way; in 15 alloys, mostly of tetrahedral semiconductors, its bowing was 0.2 eV off on average."}, "notes": ["Those differ slightly, which adds to the error of any difference between the runs, and can by itself fail a check.", "Real 4f levels can lie within the gap, and absorb light below it.", "The distances are means over each shared site's 6 nearest atoms.", "Dy is spread evenly over 2 kinds of site, though real atoms may prefer one.", "The formation energy is relative to double hcp La, hcp Dy and O₂ molecules.", "Dy is calculated as trivalent, with its 4f electrons held in the core, so their moment and levels are left out. Its PAW file is pslibrary's, regenerated with an added f projector that was set by agreement with VASP.", "Holding 4f in the core leaves false steps in formation energy from one lanthanide to the next. In our tests against measurement, and relative to La₂O₃, the sesquioxides in plain r²SCAN are bound too weakly by 0.4 eV for each Pr, 0.25 for Nd and 0.1 for Sm, and too strongly by up to 0.1 for Tb to Er and 0.2 for Tm. Gd's and Lu's, with 4f in the valence, are 0.15 and 0.2 too weak on that scale. The steps are smaller in alloys. A frozen 4f shell overstates the lanthanides' contraction. In our r²SCAN tests against measured cells, insulators' volumes were typically 2% too large with Pr or Nd and 1 to 2% too small with Dy to Tm, against 0.5% too large with Y, La or Lu."], "caution": "Some of these results are doubtful; see the notes after them.", "values": {"band_gap_eV": 4.96, "band_gap_with_spin_orbit_eV": null, "gap_type": "indirect", "valence_top_at": "H", "conduction_bottom_at": "Γ", "least_direct_gap_eV": 5.14, "bowing_at_this_x_eV": 0.64, "end_members_gaps_in_this_structure_eV": {"La2O3": 4.92, "Dy2O3": 5.48}, "mixing_energy_meV_per_atom": 19.4, "interaction_parameter_eV_per_shared_site": 0.259, "formation_energy_eV_per_atom": -3.718, "density_g_per_cm3": 6.42, "volume_Å3_per_atom": 17.47, "volume_above_vegards_law_percent": -0.1, "mean_nearest_neighbour_distances_Å": {"La–O": 2.44, "Dy–O": 2.32}}, "structure": {"cell": {"a": 11.18}, "sites": [[{"La": 0.75, "Dy": 0.25}, "8a", 0, 0, 0], [{"La": 0.75, "Dy": 0.25}, "24d", 0.2794, 0, 0.25], ["O", "48e", 0.1012, 0.1399, 0.6287]], "relaxed_in": "r²SCAN", "starting_structure": "one between the relaxed La2O3 and Dy2O3, both begun in the structure of La2O3, which is a calculated one from the Materials Project"}, "ground_state": {"method": "r²SCAN", "program": "our DFT code", "energy_above_hull_meV_per_atom": 21}, "notes_on_the_results": {"notes": ["The gap with spin–orbit coupling isn't given, since our DFT code can't add it with the PAW data that hold the 4f electrons of Dy in the core.", "The bowing is of the gap from H to Γ, which is 4.92 eV in La2O3 and 5.54 in Dy2O3.", "Holding 4f in the core leaves false steps in volume: in our tests it was about 2% too large with Pr or Nd and 1 to 2% too small with Dy to Tm, against about 0.5% too large with La, Y or Lu. So the end members' difference in size, and the mixing energy that comes from it, can be far off where that difference is small.", "The structure is the supercell's average, in La2O3's symmetry, and the atoms lie up to 0.22 Å from its sites. A learned potential took the relaxation's first steps, and DFT finished it.", "Another structure of this formula, one built by analogy with a form of DyY₃O₆, in space group C2, is level with the crystal, and has nearly the same volume."]}, "run_times": {"this_property": ["The learned potential PET-MAD, first guess at the structure, which DFT may not use (40 atoms): 15 s on 4 vCPUs (AMD EPYC).", "Our DFT code, r²SCAN single point, 4 runs (40 atoms): from 8 s to 12 s (both of those: 3×3×3 k-mesh, spin-polarised) on 16 vCPUs (AMD EPYC), summing to 40 s.", "Our DFT code, r²SCAN single point, 2 runs (40 atoms, 24 k-points): 24 to 30 s each on 4 vCPUs (AMD EPYC).", "Our DFT code, r²SCAN relaxation, 3 runs: from 10 s (40 atoms, 3×3×3 k-mesh, 6 steps) to 2.2 min (120 atoms, 2×2×2 k-mesh, 4 steps) on 16 vCPUs (AMD EPYC), summing to 2.6 min.", "Our DFT code, r²SCAN single point with band energies, 6 runs: from 10 s (40 atoms, 3×3×3 k-mesh, bands at 12 k-points) to 58 s (120 atoms, 1 k-point, bands at 5 k-points) on 16 vCPUs (AMD EPYC), summing to 2.1 min.", "The learned potential PET-OMat, first guess at the structure, which DFT may not use (40 atoms): 11 s on 4 vCPUs (AMD EPYC).", "The learned potential PET-OMat, relaxations of the shaken end members, with the choice of their supercell (120 atoms): 48 s on 4 vCPUs (AMD EPYC).", "Our DFT code, HSE06 single point with band energies, 2 runs (40 atoms, bands at 3 k-points): 43 s (2×2×2 k-mesh) and 2.4 min (3 k-points) on 16 vCPUs (AMD EPYC).", "Our DFT code, HSE06 single point with band energies, 2 runs (40 atoms, bands at 3 k-points): 2.6 min (2×2×2 k-mesh) and 3.7 min (3 k-points) on 16 vCPUs (AMD EPYC).", "icet and the learned potential PET-OMat, search for a special quasirandom structure, and its relaxation to start DFT from (120 atoms): 36 s on 4 vCPUs (Intel Xeon).", "Our DFT code, HSE06 single point with unfolded bands (120 atoms, 1 k-point, bands at 3 k-points): 53 min on 16 vCPUs (AMD EPYC).", "Together these used 18 vCPU-hours.", "Its runs, timed or not, include those on its pure end members."]}}